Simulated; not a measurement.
{"formula": "Cd3CoCl8", "space_group": "R-3m", "property": "relaxed structure and formation energy", "method": {"name": "r²SCAN+U+rVV10 (U = 2.3 eV on Co)", "program": "dft", "known_error": "On oxides and halides with a U in our tests, it missed measured formation enthalpies by 0.03 eV per atom and volumes by 2% on average. Its competing phases and elements may have used any of our builds. Put on one zero, their energies agreed within 0.13 meV per atom in nine of ten, but about one magnetic run in fifty ended in another state."}, "notes": ["A learned potential took the relaxation's first steps, and DFT finished it. No distortion of lower symmetry was looked for, except any that an order of spins or orbitals brings, so the crystal may be unstable against one.", "The hull is built from a list of measured and predicted phases of these elements, in the same method. Most of those were relaxed by a learned potential and then loosely by DFT, which in a few left the potential's cell as it was.", "The energies of the metals with a U, and of O₂, F₂ and Cl₂, each have a shift that is fitted to measured formation enthalpies.", "A label such as Cl1 counts that element's sites, in the structure's order.", "The formation energy is relative to hcp Cd, Co's fitted energy and Cl₂'s fitted energy.", "Our list of phases has no other structure of this formula, so none was compared.", "Its gap is called direct or indirect in the zone of the magnetic cell, which is twice as large as the crystal's primitive cell and folds its bands.", "In our tests on five chlorides and bromides, the gap in r²SCAN with a U was up to 1.5 eV too narrow.", "r²SCAN+U+rVV10 can choose the wrong magnetic order, or give one to a crystal that really has none."], "caution": "Some of these results are doubtful; see the notes after them.", "values": {"formation_energy_eV_per_atom": -1.27, "energy_above_hull_meV_per_atom": 11, "band_gap_eV": 3.35, "gap_is_direct": true, "least_direct_gap_eV": 3.35, "density_g_per_cm3": 3.95, "volume_Å3_per_atom": 23.82, "magnetic_order": "antiferromagnetic", "kind_of_order_is_decided_in_this_method": true, "net_moment_μB_per_formula_unit": 0.0, "dimensions_of_bonding": 2, "is_polar": false, "nearest_neighbours_Å": {"Co–Cl": 2.48, "Cd–Cl": 2.61}, "neighbours": {"Cd": "6 Cl (2 at 2.61 and 4 at 2.64 Å) [CdCl₆ octahedron, angles 82 to 98°]", "Co": "6 Cl at 2.48 Å [CoCl₆ octahedron]", "Cl1": "3 Cd at 2.61 Å", "Cl2": "1 Co at 2.48 Å and 2 Cd at 2.64 Å"}, "shortest_distances_of_other_pairs_Å": {"Cd–Cd": 3.77, "Cd–Co": 3.77}, "lowest_mixture_of_other_formulas": [{"formula": "CdCl2", "space_group": "R-3m", "share_of_atoms": 0.75, "formation_energy_eV_per_atom": -1.354, "structure_is_from": "the Materials Project"}, {"formula": "CoCl2", "space_group": "R-3m", "share_of_atoms": 0.25, "formation_energy_eV_per_atom": -1.06, "structure_is_from": "the Materials Project"}], "energy_above_that_mixture_meV_per_atom": 11}, "structure": {"cell": {"a": 7.543, "c": 17.402}, "sites": [["Cd", "9d", 0.5, 0, 0.5], ["Co", "3b", 0, 0, 0.5], ["Cl", "6c", 0, 0, 0.2496], ["Cl", "18h", 0.1574, 0.8426, 0.5798]], "relaxed_in": "r²SCAN+U+rVV10 (U = 2.3 eV on Co)", "before_relaxation": {"source": "a calculated one from the Alexandria database", "space_group": "C2/m", "cell": {"a": 13.274, "b": 7.666, "c": 7.796, "beta": 125.16}, "sites": [["Cd", "2a", 0, 0, 0], ["Cd", "4e", 0.25, 0.25, 0], ["Co", "2b", 0, 0.5, 0], ["Cl", "4i", 0.2441, 0, 0.2291], ["Cl", "4i", 0.2715, 0, 0.7837], ["Cl", "8j", 0.0045, 0.2672, 0.7839]]}}, "notes_on_the_results": {"notes": ["The crystal's relaxation began in space group C2/m with 12 atoms in the primitive cell, and ended within 0.03 Å of the higher symmetry of space group R-3m.", "Through its 6 Cl, Cd shares edges with 4 Cd and 2 Co. Through its 6 Cl, Co shares edges with 6 Cd.", "The strongest bonds, judged by their lengths, form layers, and the shortest contact between those is Cl–Cl at 3.61 Å.", "The spins lie 7.3 Å or more apart and hardly couple, so they would be paramagnetic at all but the lowest temperatures.", "Occupations of the d shells' natural orbitals, out of 1 for each spin, with U = 2.3 eV on Co: Co, majority 1.00 × 5 and minority 0.99 × 2, 0.13 × 2, 0.03.", "The electrons with a U may settle in several states, and this is the lowest that a search found in this cell."]}, "run_times": {"relaxation_and_ground_state": ["The learned potential PET-OMat, first guess at the structure, which DFT may not use (12 atoms): 9 s on 4 vCPUs (Intel Xeon).", "r²SCAN+U+rVV10 single point, 5 runs (12 atoms): from 12 s (50 k-points, light settings) to 22 s (3×3×3 k-mesh, spin-polarised) on 4 vCPUs (Intel Xeon), summing to 80 s.", "r²SCAN+U+rVV10 single point, 11 runs (spin-polarised, light settings): from 8 s (12 atoms, 120 k-points) to 43 s (24 atoms, 60 k-points) on 16 vCPUs, summing to 4.0 min.", "r²SCAN+U+rVV10 search for the lowest filling of the orbitals, 2 runs (spin-polarised, light settings): 58 s (24 atoms, 4 k-points) and 91 s (12 atoms, 2×2×2 k-mesh) on 4 vCPUs (Intel Xeon).", "r²SCAN+U+rVV10 relaxation, 6 runs (spin-polarised): from 7 s (12 atoms, 5×5×5 k-mesh, 2 steps) to 99 s (24 atoms, 108 k-points, 2 steps) on 16 vCPUs, summing to 3.5 min.", "r²SCAN+U+rVV10 single point (12 atoms, 50 k-points, spin-polarised): 74 s on 4 vCPUs (Intel Xeon).", "r²SCAN+U+rVV10 single point with band energies, 2 runs (24 atoms, 108 k-points, spin-polarised): 69 s (bands at 17 k-points) and 92 s (bands at 72 k-points) on 16 vCPUs (Intel Xeon).", "Together these used 3.0 vCPU-hours."]}}